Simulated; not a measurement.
{"formula": "Ag3PdF6", "space_group": "P2_1/c", "property": "electronic permittivity and Born charges", "method": {"name": "HSE06 perturbation theory, with the ions held, on the structure from r²SCAN, in its magnetic order", "program": "dft", "known_error": "In our tests of HSE06 on 15 magnetic insulators, beside four in which it gave no value or didn't finish, the electronic permittivity was typically 6% from the measured one, and no crystal's mean error was much over 10%, except in two compounds of Eu, whose values were 20 and 51% too high, but no tested crystal had a moment on a 4d or 5d metal."}, "notes": ["The indices and the reflectance, at normal incidence, hold well below the gap and above the vibrations, and the polarisability is by Clausius and Mossotti's relation. A single permittivity is a mean over directions, and the single index and the reflectance follow from the mean electronic permittivity. The principal indices are listed lowest first, and the birefringence is their spread.", "Tensors have x along a and y in the plane of a and b, and a Born tensor is that of the atom at its site's listed position, with a row for each direction of the field. An element's sites are numbered in the structure's order.", "The structure's stability wasn't tested in HSE06.", "The remaining notes are on the crystal's structure and ground state.", "r²SCAN can choose the wrong magnetic order, or give one to a crystal that really has none."], "caution": "Some of these results are doubtful; see the notes after them.", "values": {"electronic_permittivity": 3.73, "refractive_index": 1.93, "principal_refractive_indices": [1.878, 1.937, 1.978], "birefringence": 0.1, "reflectance_below_the_gap": 0.101, "electronic_polarisability_Å3_per_formula_unit": 16.4, "electronic_permittivity_tensor": [[3.75, 0, 0.02], [0, 3.91, 0], [0.02, 0, 3.53]], "born_charges_e": [{"site": "Ag1", "mean": 1.34, "tensor": [[1.4, -0.22, 0.01], [-0.09, 1.3, 0.18], [-0.11, 0.1, 1.33]]}, {"site": "Ag2", "mean": 1.4, "tensor": [[1.4, 0.07, 0.04], [0.04, 1.47, -0.06], [-0.02, 0.02, 1.32]]}, {"site": "Pd", "mean": 2.96, "tensor": [[3.12, 0.11, 0.28], [-0.22, 2.8, -0.27], [-0.12, -0.2, 2.97]]}, {"site": "F1", "mean": -1.13, "tensor": [[-1.58, 0.38, -0.22], [0.65, -1.04, 0.22], [-0.09, 0.04, -0.76]]}, {"site": "F2", "mean": -1.3, "tensor": [[-1.23, -0.37, -0.23], [-0.37, -1.69, -0.33], [-0.19, -0.27, -0.99]]}, {"site": "F3", "mean": -1.12, "tensor": [[-0.86, 0.03, 0.26], [0.06, -0.78, 0.26], [0.42, 0.32, -1.71]]}]}, "structure": {"cell": {"a": 5.717, "b": 6.164, "c": 9.746, "beta": 122.86}, "sites": [["Ag", "2a", 0, 0, 0], ["Ag", "4e", 0.214, 0.0645, 0.7463], ["Pd", "2d", 0.5, 0, 0.5], ["F", "4e", 0.1779, 0.1734, 0.4615], ["F", "4e", 0.227, 0.7155, 0.412], ["F", "4e", 0.4027, 0.0669, 0.275]], "relaxed_in": "r²SCAN", "starting_structure": "a calculated one from the Alexandria database"}, "ground_state": {"method": "r²SCAN", "program": "dft", "energy_above_hull_meV_per_atom": 7, "magnetic_order": "ferromagnetic"}, "notes_on_the_results": {"notes": ["Where the gap without exact exchange is narrow or closed, as it is here, HSE06's electronic permittivity can be far off.", "The remaining notes are on the crystal's structure and ground state.", "Without a U, the gap in r²SCAN of a compound with moments on an open d shell can be several times too narrow."]}, "run_times": {"this_property": ["HSE06 single point (20 atoms, 36 k-points, spin-polarised): 2.6 min on 16 vCPUs (Intel Xeon).", "HSE06 DFPT permittivity and Born charges with their ground state (20 atoms, 36 k-points, further k-points of its own for the field's response, spin-polarised): 24 min on 32 vCPUs (Intel Xeon).", "Together these used 13 vCPU-hours."]}}